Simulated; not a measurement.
{"formula": "Ca3Ni8Cu", "space_group": "R3m", "property": "orbital make-up of the electronic states", "method": {"name": "r²SCAN, with Löwdin's projections of the states", "program": "our DFT code", "known_error": "In our tests on 61 crystals, our DFT code and VASP agreed within 0.05 eV on a centre and 1 point on a share nine times in ten, but another choice of orbitals often changes a share by 10 to 60% of itself, and typically moves a centre by 0.1 eV, or by 0.3 for an early metal's d and 0.7 for a metal's p."}, "notes": ["Our DFT code projects the states on free atoms' orbitals, made orthogonal by Löwdin's method, and our own script averages over energy, so counts and shares are approximate.", "A shell's centre is the mean energy of the middle 80% of its filled states, over all its element's atoms, and its marks are the means around their 10% and 90% points. Its count includes its share of the bonds, so a formally empty shell has one too.", "Energies are from the Fermi level, and states are counted down to −12 eV. A shell may have gaps between its marks, so its centre is a mean and needn't be a level. Weight in a distant band can pull a mark far out, and the centre too.", "Densities of states are of both spins, and are converged to about 5%, except beside narrow peaks and in dips. Those at the Fermi level are averaged over about 0.1 eV, so beside a steep edge they take in its tail.", "The rest of the states lies in shells that aren't named, such as most elements' outer s, or in no orbital, as between the atoms. Most metals' empty p shells aren't projected on, so their neighbours' counts and shares take in part of that weight.", "The empty d shell of Ca is projected on for the shares, and not for the counts.", "The d shell of Ca is wide enough to take in part of the neighbours' states, so its weight at the Fermi level can be too high."], "caution": "The crystal's structure or ground state is in some doubt; see the notes after the results.", "values": {"filled_shells": {"Ni 3d": {"electrons_per_atom": 9.0, "centre_eV": -1.71, "lower_mark_eV": -3.1, "upper_mark_eV": -0.6}, "Cu 3d": {"electrons_per_atom": 9.8, "centre_eV": -2.39, "lower_mark_eV": -3.3, "upper_mark_eV": -1.3}}, "states_at_the_fermi_level_per_eV_per_atom": 0.67, "mean_states_per_eV_per_atom_in_ranges_from_the_fermi_level": {"−1.5 to 0 eV": 1.96, "−0.3 to 0 eV": 0.89, "0 to 0.3 eV": 0.66, "0 to 1.5 eV": 0.49}, "shares_at_the_fermi_level_percent": {"Ni 3d": 77, "Ca 3d": 7, "Cu 3d": 1, "the rest": 15}, "states_at_the_fermi_level_per_eV_per_atom_of_its_element": {"Ca 3d": 0.18, "Ni 3d": 0.77, "Cu 3d": 0.074}}, "structure": {"cell": {"a": 4.925, "c": 24.146}, "sites": [["Ca", "3a", 0, 0, 0], ["Ca", "3a", 0, 0, 0.1285], ["Ca", "3a", 0, 0, 0.5113], ["Ni", "3a", 0, 0, 0.316], ["Ni", "3a", 0, 0, 0.8167], ["Ni", "9b", 0.1661, 0.8339, 0.9025], ["Ni", "9b", 0.1692, 0.8308, 0.3969], ["Cu", "3a", 0, 0, 0.6337]], "relaxed_in": "r²SCAN", "starting_structure": "a calculated one from the Alexandria database"}, "ground_state": {"method": "r²SCAN", "program": "our DFT code", "energy_above_hull_meV_per_atom": 67, "magnetic_order": "ferromagnetic", "kind_of_order_is_decided_in_this_method": false}, "notes_on_the_results": {"notes": ["Within 1.5 eV of the Fermi level the density of states, per eV and atom and averaged over about 0.1 eV, is highest (3.20) at −1.00 eV. Within 1.5 eV of the Fermi level it is lowest (0.30) at +0.80 eV.", "The remaining notes are on the crystal's structure and ground state.", "Another structure of this formula, one from OQMD in space group R-3m, lies 65 meV per atom below the crystal.", "The magnetic order is undecided, since the lowest states are too close to rank with confidence. DFT often gives a metal weak moments that the real one lacks, so this one's may not be real."]}, "run_times": {"this_property": ["Our DFT code, r²SCAN single point with density of states, 2 runs (12 atoms, 9×9×9 k-mesh, 16×16×16 k-mesh for the density of states, spin-polarised): 5.3 min each on 16 vCPUs (Intel Xeon).", "Of these, the runs added for the analysis of the shells (methods run: r²SCAN) used 84 vCPU-minutes.", "Of these, the runs added for the analysis of the Fermi level (methods run: r²SCAN) used 85 vCPU-minutes.", "A calculation may also rest on runs that weren't added for it."]}}